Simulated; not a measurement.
{"formula": "Hg3ZrSe2Cl6", "space_group": "P2_1/c", "property": "effective masses", "method": {"name": "r²SCAN+rVV10 without spin–orbit coupling or phonons, as the bare bands' conductivity masses, averaged over each edge's carriers at 300 K", "program": "The DFT code and BoltzTraP2 26.3.1", "known_error": "In our tests against HSE06 with spin–orbit coupling, r²SCAN's mean masses were 8% off for the electrons of 12 semiconductors and 13% off for the holes of nine, which were mostly too light."}, "notes": ["The layers lie in the bc plane.", "A carrier's mass is the harmonic mean over directions.", "The distance to the next band is the least at one k-point, among the states within 0.1 eV of the edge.", "Spin–orbit coupling on its heavy atoms can change the masses markedly.", "Coordinates of k are in the reciprocal axes of the conventional cell.", "The remaining notes are on the crystal's structure and ground state.", "The gap of a halide in r²SCAN+rVV10 is typically 25 to 35% too narrow, by our tests."], "structure": {"cell": {"a": 6.549, "b": 7.509, "c": 13.154, "beta": 92.37}, "sites": [["Hg", "2a", 0, 0, 0], ["Hg", "4e", 0.0039, 0.1984, 0.264], ["Zr", "2d", 0.5, 0, 0.5], ["Se", "4e", 0.1885, 0.5394, 0.6699], ["Cl", "4e", 0.1784, 0.6468, 0.9411], ["Cl", "4e", 0.3508, 0.0564, 0.6666], ["Cl", "4e", 0.3637, 0.2148, 0.9319]], "relaxed_in": "r²SCAN+rVV10", "starting_structure": "a measured one from the Crystallography Open Database"}, "values": {"electron_mass_mₑ": 1.2, "electron_masses_by_direction_mₑ": {"at 8° from the normal to the ab plane": 0.99, "along b": 1.0, "at 8° from a": 1.7}, "electron_mass_within_layers_mₑ": 1.0, "electron_density_of_states_mass_mₑ": 1.9, "effective_density_of_conduction_states_at_300_K_per_cm3": 6.6e+19, "conduction_bottom_at": "zone-boundary point k = (0.5, 0.5, −0.5)", "distance_to_the_next_conduction_band_eV": 0.0, "hole_mass_mₑ": 2.7, "hole_masses_by_direction_mₑ": {"at 7° from a": 1.3, "along b": 4.7, "at 7° from the normal to the ab plane": 8.5}, "hole_mass_within_layers_mₑ": 5.7, "hole_density_of_states_mass_mₑ": 4.0, "effective_density_of_valence_states_at_300_K_per_cm3": 2e+20, "valence_top_at": "near k = (0.09, 0, 0.47)", "distance_to_the_next_valence_band_eV": 0.0}, "ground_state": {"method": "r²SCAN+rVV10", "program": "dft", "energy_above_hull_meV_per_atom": 0, "magnetic_order": "none"}, "notes_on_the_results": {"notes": ["Two bands meet at the conduction bottom, to within 5 meV."]}, "run_times": {"this_property": ["r²SCAN+rVV10 single point with band energies, 6 runs (24 atoms, 18 k-points): from 15 s (bands at 19 k-points) to 78 s (bands at 260 k-points) on 16 vCPUs (AMD EPYC), summing to 5.0 min.", "r²SCAN+rVV10 single point with band energies (24 atoms, 18 k-points, bands at 1 k-point): 23 s on 4 vCPUs (AMD EPYC).", "BoltzTraP2, band interpolation and Boltzmann transport (24 atoms, 12 bands, 497 irreducible k-points): 20 s on 4 vCPUs (Intel Xeon).", "Together these used 82 vCPU-minutes."]}}